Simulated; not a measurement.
{"fragment": "CHOH", "formula": "CH2O", "covered_by": "CO*, 4 in the cell, or 3.9 a nm²", "face": "Ir(111)", "about": "Part of a network of reactions for the thermal atomic layer deposition of Ir on itself. The slab was cut from the crystal at rev-vdW-DF2's lattice (a = 3.859 Å), and is 11.1 Å thick, with its lowest 67% of atoms held. In rev-vdW-DF2's tests of this slab with Cl, CO and an adatom, a finer k-mesh than the energies' moved an energy of adsorption by up to 0.02 eV (1.0%), a wider cell (where the site was the same) by 0.05 eV (2.3%), and more held layers by 0.06 eV (2.9%), where the percentages are of those energies' mean size.", "method": "Plane-wave PAW DFT in our DFT code. rev-vdW-DF2 made the structures and vibrations, from starts that learned potentials proposed, and r²SCAN+rVV10, optB88-vdW and RPBE are single points on those structures. optB88-vdW is close kin to rev-vdW-DF2, so their agreement shows little. RPBE has no dispersion, so it binds large fragments too weakly, to the slab and to each other. A star marks what is adsorbed. Energies are electronic, with no zero-point energy unless they say so. PET-MAD ran with D3 dispersion. The slab is Ir96, with its lowest 64 atoms held, in a cell of 1.03 nm² by 27.5 Å, with a dipole correction. Its k-mesh is 2×2 shifted for structures and 3×3 shifted for energies, which are extrapolated from a Gaussian smearing of 0.2 eV. Each energy had a search for lower electronic states. rev-vdW-DF2's also tested for a magnet, and the other methods have spin only where it found one. In a bond or a structure the slab's atoms are marked (s) and the layer's (l), and z is from the slab's highest atom under the layer alone. Atoms count as bonded within 1.22 times the sum of their covalent radii plus 0.1 Å, and hollows of different stacking aren't told apart. Wavenumbers are with the slab held still, so by the reduced mass the stretch of a bond to one of its atoms is too low, by up to about half where that atom is much the lighter. The layer is held still too, so the stretch of a heavy atom's bond to one of its light atoms can be several times too low. The layer's copies are spectators, and whatever the equation names is added to them. Every structure has that same count, which stay whole on the slab but are arranged anew, and its energy is taken against the layer alone, as its own search arranged it, which needn't be the lowest way. What is added can squeeze the spectators into the rest of a small cell, which can cost more than on a wide face at this coverage. Only a metal atom that is added, bare or in a complex, may bond to spectators, and not if one of its ligands is their like. Any other bond to one counts as another species, and so as another step. Whether such a layer would form, or last at a process's temperature, isn't tested here.", "the_layer_alone_in_rev-vdW-DF2": {"copies_by_their_bonds": {"C to 1 Ir": 4}}, "known_errors": ["Against 9 binding energies of H, O and small molecules on Ru, Rh and Ir, derived from measurements, the mean absolute error was 0.33 eV (29% of the mean size) in rev-vdW-DF2, 0.49 (43%) in r²SCAN+rVV10, 0.33 (29%) in optB88-vdW and 0.29 (25%) in RPBE. In rev-vdW-DF2, all of them were too strong. RPBE's error is mostly that of NH₃ and two alkanes, which it binds too weakly or not at all. In rev-vdW-DF2, 7 differences between them of over 0.2 eV (0.61 on average) were 25% off, and 100% had the right sign. So rev-vdW-DF2 missed our pass mark (0.2 eV and 25%, with differences under 50% off and 85% right in sign). Trends between faces are barely tested. No measured case had a halogen, a precursor or a large ligand, or was on Mo or a compound.", "That check is of clean faces. Among spectators only two values were checked, water's binding among O on Ru and CO's barrier to burning among O on Rh (with 0.44 of a layer, against the measured 0.5), and the mean absolute error was 0.18 eV (20% of the mean size) in rev-vdW-DF2, 0.33 (37%) in r²SCAN+rVV10, 0.18 (21%) in optB88-vdW and 0.27 (30%) in RPBE. These are too few for a pass.", "A lower arrangement may exist. A fragment that is no step's reactant has seldom had such a start.", "Of 161 random states and tops on covered faces, a search twice as long from another seed found one lower by over 0.1 eV for 29 (18%), by 1.12 eV at most, and only a higher one for 25. It found one for 1 of the 2 that had none.", "In 14 random cases with no spin in the narrower cells, VASP's r²SCAN+rVV10 gave the saddles' heights over their two ends within 0.008 eV of this program's on average (1.0% of their mean size), and 0.04 eV at worst."], "search": "The learned potential PET-MAD relaxed 72 starts, and then 32 changes to the lowest. Some were set aside, as it broke up (1 start). Another learned potential relaxed the lowest again. DFT relaxed 5 of the proposed structures.", "reaction": "CH4(g) + H2O(g) → CHOH* + 2 H2(g)", "its_energy_eV": {"covered": {"rev-vdW-DF2": 1.17, "r²SCAN+rVV10": 1.19, "optB88-vdW": 1.15, "RPBE": 1.93, "range": "0.78 eV, 57% of their mean size (0.04 eV without RPBE)", "signs": "agree"}, "clean": {"rev-vdW-DF2": 0.93, "r²SCAN+rVV10": 0.97, "optB88-vdW": 0.92, "RPBE": 1.55}}, "rise_from_the_clean_face_eV": {"rev-vdW-DF2": 0.24, "r²SCAN+rVV10": 0.23, "optB88-vdW": 0.23, "RPBE": 0.37, "range": "0.14 eV, 52% of their mean size (0.01 eV without RPBE)", "signs": "agree"}, "in_rev-vdW-DF2": {"bonded": "C to 1 Ir", "bonded_on_the_clean_face": "C to 1 Ir", "bonds_to_the_slab_Å": {"C1–Ir(s)": [1.91]}, "own_bonds_Å": {"C1–H2": 1.1, "C1–O3": 1.31, "O3–H4": 0.99}, "bader_charge_e": 0.13, "bader_charges_e": {"C1": 0.56, "H2": 0.09, "O3": -1.07, "H4": 0.56}, "work_function_eV": {"the_layer_alone": 5.99, "with_it": 5.75}, "wavenumbers_cm-1": "35 92 126 327 633 658 927 1171 1270 1378 2983 3256", "to_the_nearest_spectators_Å": ["H4–C(l) 3.74", "H4–C(l) 4.22", "O3–C(l) 4.59"], "structure_Å": "C1 0.00 0.00 1.92; H2 0.85 -0.35 2.53; O3 -0.97 0.39 2.72; H4 -1.73 0.70 2.16; Ir(s) 0.00 0.00 0.01; C(l) -5.36 -0.17 1.83; C(l) -2.93 4.73 1.82; C(l) 0.21 4.73 1.81"}, "run_times": ["a search for a fragment's layers with the learned potential PET-MAD (136 atoms): 3,047 s on 16 vCPUs (AMD EPYC).", "anneals by molecular dynamics, and relaxations with a learned potential, and not DFT (104 atoms): 102 s on one shared H100.", "relaxations with a learned potential, and not DFT, 2 runs (104 to 108 atoms): 1 s each on one shared H100.", "rev-vdW-DF2 relaxation of a slab in our DFT code, 10 runs (104 to 108 atoms): 62 to 308 s each on 16 vCPUs (AMD EPYC, Intel Xeon).", "rev-vdW-DF2 single point on a slab in our DFT code, with a search for lower electronic states, 4 runs (104 to 108 atoms): 61 to 914 s each on 16 vCPUs (AMD EPYC, Intel Xeon).", "a search for a fragment's poses with the learned potential PET-MAD (100 atoms): 173 s on 16 vCPUs (AMD EPYC).", "a search for a fragment's poses among spectators with the learned potential PET-MAD (108 atoms): 507 s on 16 vCPUs (Intel Xeon).", "r²SCAN+rVV10 single point on a slab in our DFT code, with a search for lower electronic states, 2 runs (104 to 108 atoms): 226 to 332 s each on 16 vCPUs (AMD EPYC).", "optB88-vdW single point on a slab in our DFT code, with a search for lower electronic states, 2 runs (104 to 108 atoms): 69 to 75 s each on 16 vCPUs (AMD EPYC, Intel Xeon).", "RPBE single point on a slab in our DFT code, with a search for lower electronic states, 2 runs (104 to 108 atoms): 55 to 174 s each on 16 vCPUs (AMD EPYC, Intel Xeon).", "rev-vdW-DF2 force constants of an adsorbate by finite differences in our DFT code (108 atoms): 1,018 s on 16 vCPUs (Intel Xeon)."]}